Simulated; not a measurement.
{"formula": "La2YIn", "space_group": "P4/mmm", "property": "optical response and colour of a metal", "method": {"name": "r²SCAN", "program": "dft", "known_error": "In our tests on 21 metals, its reflectance near 633 nm missed the measured one by 4 percentage points in the median, but by 19 to 28 in copper, TiN and AuAl₂, and in an earlier test by 38 in VN."}, "notes": ["The spectrum is that of independent particles, without local fields or spin–orbit coupling. The free electrons' damping isn't calculated, but taken as 0.1 eV. The transitions between bands are smeared by 0.1 eV, and their lifetimes, which would smooth peaks and dips, are left out.", "A reflectance is a flat surface's at normal incidence, and the colour is that of its mirror reflection in daylight. They and ε are means over polarisations. The film is free-standing and has that mean ε, and the sunlight is AM1.5G. The sphere is far smaller than the wavelength, and a value for a range is a mean over photon energy.", "r²SCAN misplaces the f levels of La, so the transitions from or to them are unreliable.", "The lowest plasmon is taken as the first energy at which ε₁ rises through zero with an ε₂ under 2, or under 5 if that zero is sharp. The strongest peak of energy loss can lie far higher. Over 8 eV ε₁ often grazes zero, so the plasmon can be many eV wide, and another zero could have counted. Its energy hasn't been tested against measurement."], "structure": {"cell": {"a": 4.894, "c": 5.224}, "sites": [["La", "2e", 0, 0.5, 0.5], ["Y", "1a", 0, 0, 0], ["In", "1c", 0.5, 0.5, 0]], "relaxed_in": "r²SCAN", "starting_structure": "a calculated one from the Alexandria database"}, "values": {"unscreened_plasma_energy_of_free_electrons_eV": 3.18, "least_unscreened_plasma_energy_over_polarisations_eV": 3.05, "polarisation_of_plasmon_and_onset": "none, as they are those of the mean ε", "lowest_plasmon_eV": 10.35, "interband_onset_eV": null, "reflectance_percent": {"450 nm": 59, "550 nm": 59, "633 nm": 64, "650 nm": 65}, "permittivity_at_633_nm": {"ε1": -9.2, "ε2": 19}, "interband_ε2": {"0.5 eV": 66, "0.75 eV": 45, "1 eV": 38, "1.25 eV": 42, "1.5 eV": 34, "2 eV": 18, "3 eV": 9.8, "5 eV": 6.5}, "plasmonic_quality_−ε1/ε2_at_633_nm": 0.49, "colour_CIELAB": {"L*": 82, "a*": 2, "b*": 2, "C*": 3}, "sunlight_absorbed_by_an_opaque_piece_percent": 37, "daylight_through_a_10_nm_film_percent": 25, "width_of_hyperbolic_range_eV": 0.0, "absorption_of_a_small_sphere_in_water_um2_per_um3": {"400 to 700 nm": 19, "700 to 1350 nm": 3.9}, "mean_interband_ε2_from_800_to_2500_nm": 44}, "ground_state": {"method": "r²SCAN", "program": "dft", "energy_above_hull_meV_per_atom": 26, "magnetic_order": "none"}, "notes_on_the_results": {"notes": ["The free electrons' plasma energy is 3.18 eV (3.2 across c and 3.1 along c). The mean ε₁ first rises through zero at 0.83 eV, but with an ε₂ of 42 that is too damped to count as a plasmon. The lowest zero that is sharp, or has little loss, is the plasmon at 10.35 eV.", "The mean ε₂ of the transitions between bands is already over 1 at 0.3 eV, the lowest energy that is looked at, so no onset is given. A clear window, in which it stays under 1 just above the plasmon, is looked for only where the plasmon lies under 5 eV.", "At 633 nm, by axis, ε is −12 + 18i across c and −3.1 + 20i along c. Depending on the polarisation, it reflects 68% across c and 57% along c, a contrast of 11 points.", "Between 0.5 and 5 eV, a small sphere of it in water absorbs with its most prominent peak at 3.76 eV, where its cross-section for each volume is 57 μm² per μm³ and ε is −2.0 + 5.8i for the polarisation that absorbs most. By 5 eV that cross-section has risen further, to 76. The sphere's plasmon needs ε₁ near −3.5 and a small ε₂.", "From 0.44 eV to 0.70 eV, ε₁ is negative for one polarisation and positive for another, and that is the widest of several such stretches. But to count as hyperbolic it has to be larger in size than ε₂ in both, and no such range is 0.05 eV wide. Within that stretch it comes nearest at 0.58 eV, where ε is −12 + 73i across c and 8.8 + 58i along c."]}, "run_times": {"this_property": ["r²SCAN single point with independent-particle optics (4 atoms, 490 k-points, 245-point k-mesh for the optics, 88 bands, k·p interpolation between the k-points): 39 s on 4 vCPUs (AMD EPYC)."]}}